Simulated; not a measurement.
{"formula": "Yb2In3Ga", "space_group": "P3m1", "property": "relaxed structure and formation energy", "method": {"name": "r²SCAN", "program": "dft", "known_error": "On alloys and other crystals with few anions or none in our tests, it missed measured formation enthalpies by 0.05 eV per atom and volumes by 1.5% on average. Its competing phases and elements may have used any of our builds. Put on one zero, their energies agreed within 0.13 meV per atom in nine of ten, but about one magnetic run in fifty ended in another state."}, "notes": ["A learned potential took the relaxation's first steps, and DFT finished it. No distortion of lower symmetry was looked for, except any that an order of spins or orbitals brings, so the crystal may be unstable against one.", "The hull is built from a list of measured and predicted phases of these elements, in the same method. Most of those were relaxed by a learned potential and then loosely by DFT, which in a few left the potential's cell as it was.", "The states at the Fermi level are averaged over about 0.1 eV.", "A label such as Yb1 counts that element's sites, in the structure's order.", "The formation energy is relative to fcc Yb, tetragonal In and α-Ga.", "Our list of phases has no other structure of this formula, so none was compared.", "r²SCAN binds trivalent Yb too weakly, by about 0.6 eV for each Yb atom beyond its usual error, and divalent YbCl₂ by 0.4, in our tests against measurement. It also puts Yb's filled 4f levels too high, which narrows the gap of a compound of divalent Yb or closes it."], "structure": {"cell": {"a": 4.781, "c": 7.495}, "sites": [["Yb", "1a", 0, 0, 0], ["Yb", "1a", 0, 0, 0.4852], ["In", "1b", "1/3", "2/3", 0.212], ["In", "1b", "1/3", "2/3", 0.7936], ["In", "1c", "2/3", "1/3", 0.6949], ["Ga", "1c", "2/3", "1/3", 0.3001]], "relaxed_in": "r²SCAN", "before_relaxation": {"source": "a calculated one from the Open Quantum Materials Database", "space_group": "P3m1", "cell": {"a": 4.811, "c": 7.613}, "sites": [["Yb", "1a", 0, 0, 0], ["Yb", "1a", 0, 0, 0.4869], ["In", "1b", "1/3", "2/3", 0.2091], ["In", "1b", "1/3", "2/3", 0.7956], ["In", "1c", "2/3", "1/3", 0.6935], ["Ga", "1c", "2/3", "1/3", 0.3021]]}}, "values": {"formation_energy_eV_per_atom": -0.575, "energy_above_hull_meV_per_atom": 25, "cohesive_energy_eV_per_atom": 2.92, "band_gap_eV": 0.0, "states_at_fermi_level_per_eV_per_atom": 0.3, "unenhanced_sommerfeld_coefficient_mJ_per_K2_per_mol_of_atoms": 0.7, "density_g_per_cm3": 8.51, "volume_Å3_per_atom": 24.73, "magnetic_order": "none", "formation_energy_with_spin_orbit_eV_per_atom": -0.573, "band_gap_with_spin_orbit_eV": 0.0, "states_at_fermi_level_with_spin_orbit_per_eV_per_atom": null, "dimensions_of_bonding": 3, "is_polar": true, "nearest_neighbours_Å": {"In–Ga": 2.84, "In–In": 2.86, "Yb–Ga": 3.09, "Yb–In": 3.16}, "neighbours": {"Yb1": "9 In (3 at 3.16, 3 at 3.19 and 3 at 3.58 Å), 3 Ga at 3.56 Å and 2 Yb at 3.64 and 3.86 Å", "Yb2": "3 Ga at 3.09 Å, 9 In (3 at 3.18, 3 at 3.44 and 3 at 3.60 Å) and 2 Yb at 3.64 and 3.86 Å", "In1": "3 Ga at 2.84 Å, 1 In at 3.14 Å and 6 Yb (3 at 3.19 and 3 at 3.44 Å)", "In2": "4 In (3 at 2.86 and 1 at 3.14 Å) and 6 Yb (3 at 3.16 and 3 at 3.60 Å)", "In3": "3 In at 2.86 Å, 1 Ga at 2.96 Å and 6 Yb (3 at 3.18 and 3 at 3.58 Å)", "Ga": "4 In (3 at 2.84 and 1 at 2.96 Å) and 6 Yb (3 at 3.09 and 3 at 3.56 Å)"}, "lowest_mixture_of_other_formulas": [{"formula": "YbIn2", "space_group": "P6_3/mmc", "share_of_atoms": 0.75, "formation_energy_eV_per_atom": -0.578, "structure_is_from": "the Materials Project"}, {"formula": "YbGa2", "space_group": "P6_3/mmc", "share_of_atoms": 0.25, "formation_energy_eV_per_atom": -0.668, "structure_is_from": "the Materials Project"}], "energy_above_that_mixture_meV_per_atom": 25}, "notes_on_the_results": {"notes": ["The values with spin–orbit coupling rest on a further run, with no atom moved. All the others leave it out. The states vary steeply with energy near the Fermi level, so their average can be far from the density at that level itself.", "No lower state came from starting with parallel spins.", "Its electrons could fill whole bands, but these overlap the next by at least 1.01 eV."]}, "run_times": {"relaxation_and_ground_state": ["The learned potential PET-MAD, first guess at the structure, which DFT may not use (6 atoms): 14 s on 4 vCPUs (AMD EPYC).", "r²SCAN single point, 5 runs (6 atoms): from 14 s (75 k-points, spin-polarised) to 52 s (756 k-points) on 4 vCPUs (Intel Xeon), summing to 2.3 min.", "r²SCAN relaxation (6 atoms, 288 k-points, 6 steps): 30 s on 4 vCPUs (Intel Xeon).", "r²SCAN single point with band energies (6 atoms, 384 k-points, bands at 190 k-points): 46 s on 4 vCPUs (Intel Xeon).", "r²SCAN single point with density of states (6 atoms, 144 k-points, 1,152-point k-mesh for the density of states): 21 s on 4 vCPUs (Intel Xeon).", "r²SCAN+SOC single point with density of states (6 atoms, 144 k-points, 1,152-point k-mesh for the density of states): 28 s on 16 vCPUs (Intel Xeon).", "Together these used 24 vCPU-minutes."]}}